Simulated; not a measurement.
{"formula": "MgAg6Ga", "space_group": "P-1", "property": "plasma frequency and Fermi velocity", "method": {"name": "r²SCAN", "program": "The DFT code and BoltzTraP2 26.3.1", "known_error": "In our tests on 28 metals, its plasma frequencies missed the measured ones by 13% in the median and were mostly too high, most of all in the magnets Fe and FeSn, at 1.7 and 2.6 times the measured."}, "notes": ["BoltzTraP2 interpolated the bands from 5836 irreducible k-points. The sums over the Fermi surface are at 300 K, without spin–orbit coupling. The plasma frequency is Drude's, unscreened. All electrons are taken to have one mean free path λ, which isn't calculated. Correlations that make electrons heavier are left out."], "caution": "The crystal's structure or ground state is in some doubt; see the notes after the results.", "values": {"plasma_frequency_eV": 6.49, "rms_fermi_velocity_1e5_m_per_s": 9.54, "resistivity_times_mean_free_path_1e-16_ohm_m2": 11.9, "lowest_plasma_frequency_eV": 6.31, "highest_plasma_frequency_eV": 6.65, "resistivity_times_mean_free_path_along_best_axis_1e-16_ohm_m2": 11.3, "resistivity_times_mean_free_path_along_worst_axis_1e-16_ohm_m2": 12.5}, "structure": {"cell": {"a": 5.19, "b": 5.308, "c": 5.27, "alpha": 93.41, "beta": 94.19, "gamma": 94.37}, "sites": [["Mg", "1a", 0, 0, 0], ["Ag", "2i", 0.0547, 0.7517, 0.4557], ["Ag", "2i", 0.2492, 0.551, 0.9361], ["Ag", "2i", 0.4553, 0.0629, 0.7501], ["Ga", "1h", 0.5, 0.5, 0.5]], "relaxed_in": "r²SCAN", "starting_structure": "a calculated one from the Alexandria database"}, "ground_state": {"method": "r²SCAN", "program": "dft", "energy_above_hull_meV_per_atom": 75, "magnetic_order": "none"}, "notes_on_the_results": {"notes": ["The plasma frequency is 6.65 eV at 3° from [11−1], 6.50 at 15° from [101] and 6.31 at 12° from [011], with a root mean square of 6.49. On their own k-mesh, these sums have 0.32 states per eV and atom at the Fermi level.", "The resistivity times λ is 11.3 × 10⁻¹⁶ Ω m² at 5° from [11−1], 11.9 at 15° from [101] and 12.5 at 12° from [011], with a harmonic mean of 11.9.", "The remaining notes are on the crystal's structure and ground state.", "Another structure of this formula, one from Alexandria in space group P4/mmm, lies 53 meV per atom below the crystal."]}, "run_times": {"this_property": ["r²SCAN single point with band energies, 13 runs (8 atoms, 336 k-points): from 18 s (bands at 271 k-points) to 41 s (bands at 1,015 k-points) on 16 vCPUs, summing to 5.3 min.", "BoltzTraP2, band interpolation and Boltzmann transport, 3 runs (8 atoms, 4 bands): from 9 s (271 irreducible k-points) to 25 s (2,029 irreducible k-points) on 4 vCPUs (AMD EPYC), summing to 47 s.", "BoltzTraP2, band interpolation and Boltzmann transport (8 atoms, 4 bands, 5,836 irreducible k-points): 83 s on 32 vCPUs (Intel Xeon).", "Together these used 2.2 vCPU-hours."]}}